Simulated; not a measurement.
{"formula": "Ti3NbO8", "space_group": "Cmc2_1", "property": "Bader charges", "method": {"name": "r²SCAN+U (U = 1.4 eV on Ti), with Bader's analysis of the density", "program": "our DFT code", "known_error": "In our tests on over 100 crystals, our DFT code's and VASP's mean charges of an element differed by 0.01 e in the median, and by about 0.3 e at most, in perchlorates, where our DFT code's match a calculation with all the electrons."}, "notes": ["Sites are numbered by element in the order of the structure's list, and are given only where an element's atoms differ by 0.05 e or more.", "A Bader charge is not an oxidation state: in a salt it's usually smaller, and in an alloy it also counts how the atoms share the space.", "Our own script averages the atoms' charges, and gives any maximum of the density on a bond between two like atoms of a non-metal or metalloid to those atoms.", "The remaining notes are on the crystal's structure and ground state.", "r²SCAN+U can choose the wrong magnetic order, or give one to a crystal that really has none."], "caution": "The crystal's structure or ground state is in some doubt; see the notes after the results.", "values": {"mean_charges_e": {"Ti": 2.28, "Nb": 2.86, "O": -1.21}, "charges_of_unlike_sites_e": {"Ti1": 2.33, "Ti2": 2.25, "O1": -1.21, "O2": -1.23, "O3": -1.21, "O4": -1.19, "O5": -1.19, "O6": -1.24}, "mean_basin_volumes_Å3": {"Ti": 7.3, "Nb": 9.1, "O": 14.0}}, "structure": {"cell": {"a": 5.932, "b": 10.398, "c": 9.249}, "sites": [["Ti", "4a", 0, 0.1716, 0], ["Ti", "8b", 0.2386, 0.4224, 0.0013], ["Nb", "4a", 0, 0.3232, 0.2812], ["O", "4a", 0, 0.0062, 0.0927], ["O", "4a", 0, 0.1678, 0.388], ["O", "4a", 0, 0.3319, 0.8919], ["O", "4a", 0, 0.4764, 0.131], ["O", "8b", 0.2153, 0.2639, 0.1238], ["O", "8b", 0.2414, 0.4104, 0.3891]], "relaxed_in": "r²SCAN+U (U = 1.4 eV on Ti)", "starting_structure": "a calculated one from the Alexandria database"}, "ground_state": {"method": "r²SCAN+U", "program": "our DFT code", "energy_above_hull_meV_per_atom": 103, "magnetic_order": "antiferromagnetic", "kind_of_order_is_decided_in_this_method": false}, "notes_on_the_results": {"notes": ["The remaining notes are on the crystal's structure and ground state.", "The crystal's relaxation began in space group P6_3mc with 24 atoms in the primitive cell, and didn't keep that symmetry.", "Another structure of this formula, one from the Materials Project in space group C2/m, lies 95 meV per atom below the crystal.", "The magnetic order is undecided, since the lowest states are too close to rank with confidence.", "The gap depends on the order: in r²SCAN+U and on the same k-points, another state, with a net moment of 1.0 μB per formula unit, has a gap that is 0.21 eV narrower.", "Where a spin is spread over several atoms, as here, the gap in r²SCAN+U was mostly from a tenth to nearly all of HSE06's in our tests."]}, "run_times": {"this_property": ["Our DFT code, r²SCAN+U single point with Bader charges (24 atoms, 128 k-points, spin-polarised): 41 s on 16 vCPUs (AMD EPYC)."]}}